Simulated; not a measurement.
{"formula": "Cd3BeS4", "space_group": "P-43m", "property": "point defect", "of": {"defect": "Gd on Cd's site"}, "method": {"name": "HSE06 supercell at one k-point, with the atoms held where r²SCAN left them after a search in PBEsol, and corrected for its size, with the 4f electrons of Gd held in the core, as many as Gd³⁺ has", "program": "VASP 6.6.1, with our DFT code for the band gap and the permittivities, and pydefect 0.10.1 for the correction", "known_error": "This sort of defect wasn't checked systematically, but donors' levels deeper than 0.1 eV were 0.3 eV from measured ones on average, and anion vacancies' 0.5 eV; any level at which the 4f shell of Gd gains or loses an electron is missing, and so is any charge that needs one."}, "notes": ["Charges from +1 to −1 were calculated, in a supercell of 48 atoms whose images lie 9.7 Å apart. There, at one mean-value k-point, away from Γ, VASP relaxed nine defect structures with PBEsol, and then, with r²SCAN, the best at each charge that the defect held. A relaxation stops, often at its first step in the second functional, once it is predicted to gain under 4 meV more in the first or 8 meV in the second, and that gain is counted. One that runs out of steps may have up to 50 meV left. The size correction (after Kumagai and Oba) uses a static permittivity of 9.0.", "The 4f electrons of Gd are held in the core, so any band edge, level or trapping that they would bring is left out.", "Only the nearest neighbours are listed, so longer bonds may be left out.", "The remaining notes are on the crystal's structure and ground state.", "The gap in r²SCAN is typically 20 to 30% too narrow, by our tests."], "caution": "Some of these results are doubtful; see the notes after them.", "values": {"host_band_gap_eV": 2.76, "stable_charges": [1, 0], "transition_levels": [{"charges": "+1/0", "above_valence_band_eV": 2.72, "below_conduction_band_eV": 0.04, "kind": "shallow donor"}]}, "structure": {"cell": {"a": 5.616}, "sites": [["Cd", "3c", 0, 0.5, 0.5], ["Be", "1a", 0, 0, 0], ["S", "4e", 0.2216, 0.2216, 0.2216]], "relaxed_in": "r²SCAN", "starting_structure": "a calculated one from the Alexandria database"}, "ground_state": {"method": "r²SCAN", "program": "our DFT code", "energy_above_hull_meV_per_atom": 51, "magnetic_order": "none"}, "notes_on_the_results": {"notes": ["VASP then ran HSE06 on three of the defect's structures and on the perfect cell, with the atoms held. Those are the states that were stable in r²SCAN or might become so, and the hybrid hasn't tested any other charge. The valence-band top is the perfect cell's highest level, moved by r²SCAN's step from its k-point to the true top, and the gap of 2.8 eV is HSE06's by our DFT code.", "As the Fermi level rises through the gap, the defect's charge goes from +1 to 0. (+1/0) is shallow: no deeper state of its electron was found, and a hydrogen-like model with a calculated band mass of 0.21 free-electron masses binds it by roughly 0.036 eV. No negative state was found to be stable in the gap (though the crossing (+1/−1) lies only 0.19 eV inside the conduction band).", "Counting from the valence-band top, the study from r²SCAN's energies, in the same gap, has (+1/0) shallow, about 0.036 eV from the conduction-band bottom by a hydrogen-like model.", "At a charge of +1, it has 4 S at 2.62 Å, where Cd had 4 S at 2.54 Å.", "A shallow level's depth isn't the hybrid's own, since the model takes its mass and permittivity from the study in r²SCAN. HSE06 often makes so wide a gap too narrow, by a few tenths of an eV or, in the widest, by over 2 eV, so levels may lie further from one edge or both than is given, and one just inside the true gap may be missed."]}, "run_times": {"this_property": ["Our DFT code, r²SCAN single point (8 atoms, 54 k-points): 6 s on 4 vCPUs (AMD EPYC).", "Our DFT code, HSE06 single point with band energies (8 atoms, 54 k-points, bands at 2 k-points): 23 s on 16 vCPUs (AMD EPYC).", "Our DFT code, r²SCAN single point with band energies (8 atoms, 5×5×5 k-mesh, bands at 4 k-points): 6 s on 4 vCPUs (AMD EPYC).", "Our DFT code, r²SCAN DFPT Γ-point phonons, permittivity and Born charges with their ground state (8 atoms, 5×5×5 k-mesh, further k-points of its own for the field's response): 24 s on 16 vCPUs (AMD EPYC).", "pydefect, finite-size charge corrections, 14 runs: 2 to 3 s each on 4 vCPUs (AMD EPYC), summing to 30 s.", "Its runs, timed or not, include those on the perfect crystal, and the semilocal search for the defect's structures."]}}